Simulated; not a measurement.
{"formula": "CaZrO3", "space_group": "Cmcm", "property": "lattice thermal conductivity", "of": {"temperature_K": 600}, "method": {"name": "the phonons' Boltzmann equation with three-phonon, four-phonon and isotope scattering, and wave-like tunnelling between branches, on forces from r²SCAN", "program": "The DFT code, phono3py 4.13 and FourPhonon 1.3, with our own scripts for the force constants", "known_error": "In our test of r²SCAN near 300 K on 7 crystals with such strongly damped phonons, it was typically a factor of 1.4 from the measured value, and mostly too low."}, "notes": ["The crystal is taken as perfectly ordered, and any mixing of its elements on one kind of site, as in a solid solution, would usually lower the conductivity, and greatly if their masses differ widely.", "The conductivity is a mean over directions, for the perfect lattice as it is at 0 K, whether or not that survives to this temperature.", "The force constants were fitted to the forces in 128 randomly displaced supercells, with Born charges found by perturbation theory with r²SCAN.", "The strongest bonds set the cubic forces' share, which says little of a loosely held atom.", "The carriers' medians are weighted by the heat that each mode carries, and that of the free path needn't be the product of the other two. These medians follow whichever modes still carry the heat, so more scattering can raise them.", "The carriers' speed along a direction is only its part that way, and the figures that name no direction are of the mean.", "Branches are counted from the lowest at each wavevector.", "The phonons' mesh has 1,050 wavevectors, and a listed mode's share of the heat is that of all its equivalent wavevectors together. The modes nearest Γ also stand for the longer waves that the mesh misses, so their shares, and those of the lowest frequencies, depend on the mesh. The four-phonon rates are sampled at random, so the lifetime and share of a mode that is scattered mostly that way can be far off.", "Tunnelling between branches is in the conductivity, and is left out of the shares of the heat and of the medians.", "An element's sites are numbered in the order in which the structure lists them.", "Wavevectors q are in the reciprocal axes of the conventional cell. After ≡ comes the shortest equivalent one.", "The remaining notes are on the crystal's structure and ground state.", "The gap in r²SCAN is typically 20 to 30% too narrow, by our tests."], "caution": "Some of these results are doubtful; see the notes after them.", "values": {"conductivity_W_per_m_K": 3.6, "conductivity_by_axis_W_per_m_K": {"a": 5.7, "b": 2.0, "c": 3.1}, "isotopically_pure_conductivity_W_per_m_K": 3.6, "conductivity_in_100_nm_grains_W_per_m_K": 3.2, "conductivity_by_axis_within_one_100_nm_grain_W_per_m_K": {"a": 5.2, "b": 1.7, "c": 2.8}, "frequency_below_which_heat_is_carried_in_100_nm_grains_cm-1": {"50%": 133, "90%": 377}, "percent_of_heat_by_the_lowest_three_branches_in_100_nm_grains": 44, "lattice_thermal_diffusivity_mm2_per_s": 1.2, "isochoric_heat_capacity_MJ_per_m3_K": 3.08, "heat_carriers": {"median_free_path_nm": 4.2, "median_speed_km_per_s": 3.7, "median_lifetime_ps": 1.0, "percent_of_heat_capacity_that_carries_half_the_heat": 2.5}, "heat_carriers_along_the_best_direction": {"median_speed_km_per_s": 4.0, "median_lifetime_ps": 0.95, "percent_of_heat_capacity_that_carries_half_the_heat": 1.7}, "heat_carriers_along_the_worst_direction": {"median_speed_km_per_s": 2.4, "median_lifetime_ps": 1.8, "percent_of_heat_capacity_that_carries_half_the_heat": 0.3}, "frequency_below_which_heat_is_carried_cm-1": {"50%": 122, "90%": 355}, "percent_of_heat_by_frequency_cm-1": {"0 to 50": 15, "50 to 100": 29, "100 to 150": 17, "150 to 200": 12, "200 to 250": 6, "250 to 300": 6, "300 to 350": 4, "350 to 400": 3, "400 to 450": 3, "450 to 500": 1, "over 500": 4}, "percent_of_heat_by_branch": {"1": 10, "2": 17, "3": 23, "4": 8, "5": 5, "6": 3, "7 to 30": 34}, "modes_that_carry_the_most_heat": [{"branch": 3, "at": "q = (1/15, 0, 0)", "equivalent_wavevectors": 2, "frequency_cm-1": 62, "speed_km_per_s": 8.7, "lifetime_ps": 8.8, "percent_of_heat": 2.9}, {"branch": 3, "at": "q = (1/15, 0, 1/7)", "equivalent_wavevectors": 4, "frequency_cm-1": 69, "speed_km_per_s": 7.7, "lifetime_ps": 6.4, "percent_of_heat": 2.6}, {"branch": 3, "at": "q = (0, 0, 1/7)", "equivalent_wavevectors": 2, "frequency_cm-1": 49, "speed_km_per_s": 7.7, "lifetime_ps": 9.3, "percent_of_heat": 2.0}, {"branch": 3, "at": "q = (0, 1/5, 0)", "equivalent_wavevectors": 2, "frequency_cm-1": 44, "speed_km_per_s": 6.8, "lifetime_ps": 11, "percent_of_heat": 1.9}, {"branch": 2, "at": "q = (0, 1/5, 1/7)", "equivalent_wavevectors": 4, "frequency_cm-1": 34, "speed_km_per_s": 3.6, "lifetime_ps": 18, "percent_of_heat": 1.6}, {"branch": 3, "at": "q = (1/15, 1/5, 0)", "equivalent_wavevectors": 4, "frequency_cm-1": 69, "speed_km_per_s": 7.7, "lifetime_ps": 3.7, "percent_of_heat": 1.5}, {"branch": 2, "at": "q = (1/15, 1/5, 0)", "equivalent_wavevectors": 4, "frequency_cm-1": 44, "speed_km_per_s": 4.8, "lifetime_ps": 9.0, "percent_of_heat": 1.5}, {"branch": 2, "at": "q = (1/15, 0, 0)", "equivalent_wavevectors": 2, "frequency_cm-1": 26, "speed_km_per_s": 3.5, "lifetime_ps": 26, "percent_of_heat": 1.4}], "heat_capacity_weighted_anharmonic_linewidth_percent_of_frequency": 6.1, "cubic_forces_at_classical_thermal_displacements_percent_of_harmonic": 20, "four_phonon_percent_of_heat_carrying_phonons_scattering": 22, "tunnelling_percent_of_conductivity": 19}, "structure": {"cell": {"a": 3.175, "b": 10.395, "c": 7.657}, "sites": [["Ca", "4c", 0, 0.2601, 0.25], ["Zr", "4a", 0, 0, 0], ["O", "4c", 0, 0.9196, 0.25], ["O", "8f", 0, 0.372, 0.5605]], "relaxed_in": "r²SCAN", "starting_structure": "a calculated one from the Open Quantum Materials Database"}, "ground_state": {"method": "r²SCAN", "program": "dft", "energy_above_hull_meV_per_atom": 57, "magnetic_order": "none"}, "notes_on_the_results": {"notes": ["The conductivity would be 27% higher without four-phonon scattering, and 1% lower in the relaxation-time approximation.", "Our own correction for the longest sound waves, which phono3py's mesh samples poorly, gives 8% of the conductivity.", "The grains' walls are taken to scatter every phonon. The conductivity in grains includes 0.68 W/(m K) of tunnelling, which was calculated again with the walls' scattering added to the modes' widths. The values by axis within one grain include tunnelling.", "Tunnelling isn't calculated again for the mean values without four-phonon scattering and with one isotope of each element, but is held at 0.67 W/(m K).", "By the fitted force constants, the lowest optical mode at Γ is 76 cm⁻¹, moving the atoms mostly along a, with 92% of its kinetic energy on Zr; and the lowest mode of the waves that double the cell, at the zone-boundary point q = (1, 0, 0) ≡ (0, 1, 0), is 57 cm⁻¹, with 48% of its kinetic energy on Zr, 28% on Ca and 24% on O (21% on O2). A mode can be low because its atoms are heavy, so these shares needn't show which atom is held most loosely.", "At 600 K its phonons are strongly damped. Heat then also shifts their frequencies, which is left out, and can change the value by a third or more.", "A separate calculation of its harmonic spectrum, by frozen waves, found no imaginary mode at its own wavevectors.", "The remaining notes are on the crystal's structure and ground state.", "The crystal lies 57 meV per atom above another structure of this formula, a measured one (COD 1532747) in space group Pnma."]}, "run_times": {"this_property": ["Drawing of randomly displaced supercells: 1 s on 4 vCPUs (AMD EPYC).", "r²SCAN single point, 128 runs: from 7 s (30 atoms, 2×2×2 k-mesh) to 19 s (40 atoms, 12 k-points) on 4 vCPUs, summing to 27 min.", "r²SCAN single point, 4 runs (50 atoms, 12 k-points): 7 to 11 s each on 16 vCPUs (Intel Xeon), summing to 40 s.", "r²SCAN DFPT permittivity and Born charges with their ground state (10 atoms, 80 k-points, further k-points of its own for the field's response): 9 s on 16 vCPUs (Intel Xeon).", "phono3py and FourPhonon, phonon Boltzmann transport with three-phonon scattering and randomly sampled four-phonon processes, after a fit of force constants to given forces (10 atoms, 1,050 three-phonon q-points): 3.8 min on 16 vCPUs (Intel Xeon).", "Together these used 3.0 vCPU-hours."]}}